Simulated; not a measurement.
{"formula": "ZnIn2Te2S2", "space_group": "P1", "property": "lattice thermal conductivity", "of": {"temperature_K": 300}, "method": {"name": "the phonons' Boltzmann equation with three-phonon, four-phonon and isotope scattering, and wave-like tunnelling between branches, on forces from r²SCAN+rVV10", "program": "The DFT code, phono3py 4.13 and FourPhonon 1.3, with our own scripts for the force constants", "known_error": "In our test of r²SCAN near 300 K on 44 crystals that are bonded in three dimensions, it lay typically 13% above single crystals' measured values and 50% above polycrystals', and one in ten was off by a factor of 2."}, "notes": ["Te and S are ordered here on sites with like surroundings, over which a real sample may mix them at random. The conductivity is the ordered model's. Scattering by disorder is left out, so the disordered alloy's may be several times lower, above all where it mixes unlike masses.", "The conductivity is a mean over directions, for the perfect lattice as it is at 0 K, whether or not that survives to this temperature.", "The force constants were fitted to the forces in 296 randomly displaced supercells, with Born charges found by perturbation theory with r²SCAN.", "The strongest bonds set the cubic forces' share, which says little of a loosely held atom.", "The carriers' medians are weighted by the heat that each mode carries, and that of the free path needn't be the product of the other two. These medians follow whichever modes still carry the heat, so more scattering can raise them.", "Branches are counted from the lowest at each wavevector.", "The phonons' mesh has 1,859 wavevectors, and a listed mode's share of the heat is that of all its equivalent wavevectors together. The modes nearest Γ also stand for the longer waves that the mesh misses, so their shares, and those of the lowest frequencies, depend on the mesh.", "Tunnelling between branches is in the conductivity, and is left out of the shares of the heat and of the medians.", "The grains' walls are taken to scatter every phonon. The values by axis within one grain include tunnelling.", "An element's sites are numbered in the order in which the structure lists them.", "Wavevectors q are in the reciprocal axes of the conventional cell.", "The values leave out spin–orbit coupling.", "The remaining notes are on the crystal's structure and ground state.", "The gap in r²SCAN+rVV10 is typically 20 to 30% too narrow, by our tests."], "values": {"conductivity_W_per_m_K": 5.4, "conductivity_by_axis_W_per_m_K": {"a": 4.3, "b": 5.5, "c": 6.2}, "principal_conductivities_W_per_m_K": [4.3, 5.2, 6.6], "isotopically_pure_conductivity_W_per_m_K": 5.5, "conductivity_in_100_nm_grains_W_per_m_K": 2.6, "conductivity_by_axis_within_one_100_nm_grain_W_per_m_K": {"a": 2.1, "b": 2.7, "c": 3.1}, "frequency_below_which_heat_is_carried_in_100_nm_grains_cm-1": {"50%": 38, "90%": 63}, "percent_of_heat_by_the_lowest_three_branches_in_100_nm_grains": 83, "lattice_thermal_diffusivity_mm2_per_s": 3.9, "isochoric_heat_capacity_MJ_per_m3_K": 1.37, "heat_carriers": {"median_free_path_nm": 110, "median_speed_km_per_s": 1.9, "median_lifetime_ps": 50, "percent_of_heat_capacity_that_carries_half_the_heat": 1.1}, "frequency_below_which_heat_is_carried_cm-1": {"50%": 32, "90%": 53}, "percent_of_heat_by_frequency_cm-1": {"0 to 10": 6, "10 to 20": 18, "20 to 30": 21, "30 to 40": 26, "40 to 50": 17, "50 to 60": 6, "60 to 70": 3, "over 70": 4}, "percent_of_heat_by_branch": {"1": 36, "2": 29, "3": 26, "4": 3, "5": 2, "6": 1, "7 to 21": 3}, "modes_that_carry_the_most_heat": [{"branch": 1, "at": "q = (1/13, 0, 1/13)", "equivalent_wavevectors": 2, "frequency_cm-1": 8, "speed_km_per_s": 2.3, "lifetime_ps": 390, "percent_of_heat": 1.6}, {"branch": 3, "at": "q = (0, 1/13, 0)", "equivalent_wavevectors": 2, "frequency_cm-1": 15, "speed_km_per_s": 3.0, "lifetime_ps": 230, "percent_of_heat": 1.6}, {"branch": 1, "at": "q = (0, 1/13, 0)", "equivalent_wavevectors": 2, "frequency_cm-1": 9, "speed_km_per_s": 2.5, "lifetime_ps": 350, "percent_of_heat": 1.6}, {"branch": 3, "at": "q = (0, 0, 1/11)", "equivalent_wavevectors": 2, "frequency_cm-1": 18, "speed_km_per_s": 3.7, "lifetime_ps": 130, "percent_of_heat": 1.3}, {"branch": 3, "at": "q = (1/13, 0, −2/143)", "equivalent_wavevectors": 2, "frequency_cm-1": 18, "speed_km_per_s": 3.4, "lifetime_ps": 150, "percent_of_heat": 1.3}, {"branch": 3, "at": "q = (1/13, 0, 1/13)", "equivalent_wavevectors": 2, "frequency_cm-1": 17, "speed_km_per_s": 3.4, "lifetime_ps": 110, "percent_of_heat": 0.9}, {"branch": 1, "at": "q = (1/13, 0, −2/143)", "equivalent_wavevectors": 2, "frequency_cm-1": 8, "speed_km_per_s": 1.8, "lifetime_ps": 340, "percent_of_heat": 0.8}, {"branch": 1, "at": "q = (0, 1/13, 1/11)", "equivalent_wavevectors": 2, "frequency_cm-1": 8, "speed_km_per_s": 1.7, "lifetime_ps": 390, "percent_of_heat": 0.8}], "heat_capacity_weighted_anharmonic_linewidth_percent_of_frequency": 1.7, "cubic_forces_at_classical_thermal_displacements_percent_of_harmonic": 20, "four_phonon_percent_of_heat_carrying_phonons_scattering": 11, "tunnelling_percent_of_conductivity": 1}, "structure": {"cell": {"a": 5.654, "b": 5.936, "c": 7.127, "alpha": 67.29, "beta": 66.62, "gamma": 89.88}, "sites": [["Zn", "1a", 0, 0, 0], ["In", "1a", 0.2737, 0.7733, 0.5093], ["In", "1a", 0.4928, 0.5381, 0.0169], ["Te", "1a", 0.063, 0.1518, 0.2833], ["Te", "1a", 0.8631, 0.3711, 0.7302], ["S", "1a", 0.3731, 0.9038, 0.7688], ["S", "1a", 0.6528, 0.6617, 0.2485]], "relaxed_in": "r²SCAN+rVV10", "starting_structure": "a calculated one from the Open Quantum Materials Database"}, "ground_state": {"method": "r²SCAN+rVV10", "program": "dft", "energy_above_hull_meV_per_atom": 46, "magnetic_order": "none"}, "notes_on_the_results": {"notes": ["The direction of the lowest principal value lies 8° from a.", "The conductivity would be 13% higher without four-phonon scattering, and unchanged in the relaxation-time approximation.", "Our own correction for the longest sound waves, which phono3py's mesh samples poorly, gives 10% of the conductivity.", "By the fitted force constants, the lowest optical mode at Γ is 62 cm⁻¹, with 49% of its kinetic energy on Te (31% on Te2 and 17% on Te1) and 39% on In (20% on In1 and 19% on In2); and the lowest mode of the waves that double the cell, at q = (1/2, 1/2, 0), is 33 cm⁻¹, with 46% of its kinetic energy on In (30% on In1 and 16% on In2) and 41% on Te (30% on Te2 and 12% on Te1). Under 40 cm⁻¹ the fit can be off by tens of cm⁻¹, and can hide a weak instability. A mode can be low because its atoms are heavy, so these shares needn't show which atom is held most loosely.", "A separate calculation of its harmonic spectrum, by frozen waves, found no imaginary mode at its own wavevectors."]}, "run_times": {"this_property": ["Drawing of randomly displaced supercells: 2 s on 4 vCPUs (AMD EPYC).", "r²SCAN+rVV10 single point, 198 runs: from 6 s (35 atoms, 6 k-points) to 16 s (35 atoms, 16 k-points) on 16 vCPUs (AMD EPYC), summing to 32 min.", "r²SCAN+rVV10 single point, 102 runs: from 13 s (21 atoms, 9 k-points) to 22 s (28 atoms, 2×2×2 k-mesh) on 4 vCPUs (AMD EPYC), summing to 29 min.", "r²SCAN DFPT permittivity and Born charges with their ground state (7 atoms, 150 k-points, 378-point k-mesh for the density and further k-points of its own for the field's response): 1.9 min on 16 vCPUs (AMD EPYC).", "phono3py and FourPhonon, phonon Boltzmann transport with three-phonon scattering and randomly sampled four-phonon processes, after a fit of force constants to given forces (7 atoms, 1,859 three-phonon q-points): 15 min on 16 vCPUs (Intel Xeon).", "Together these used 15 vCPU-hours."]}}